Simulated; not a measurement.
{"formula": "Mn2Pd9Bi", "space_group": "P4/mmm", "property": "magnetic ground state among collinear orders", "method": {"name": "r²SCAN", "program": "dft", "known_error": "On metals of V to Ni other than oxides and halides in our tests, it told rightly whether a magnet has a net moment or is an antiferromagnet in 82 of 96, made strong magnets' net moments 14% too large on average, and gave moments to 13 of 22 that have no magnetic order. Its competing phases and elements may have used any of our builds. Put on one zero, their energies agreed within 0.13 meV per atom in nine of ten, but about one magnetic run in fifty ended in another state."}, "notes": ["The moments are spins alone, and a site's is that within a sphere whose radius is about 0.4 of its atom's shortest bond.", "A label such as Pd1 counts that element's sites, in the structure's order.", "The values with spin–orbit coupling rest on a further run, with no atom moved and the spins started along c. All the others leave it out.", "Moments that are too large can reverse the polarisation's sign, as they do in iron.", "In our tests r²SCAN made most magnetic metals' net moments too large, a few by over half. A weak moment can be several times too large, and even a large one may not be real."], "caution": "Some of these results are doubtful; see the notes after them.", "structure": {"cell": {"a": 3.981, "c": 11.837}, "sites": [["Mn", "2g", 0, 0, 0.3416], ["Pd", "1c", 0.5, 0.5, 0], ["Pd", "2e", 0, 0.5, 0.5], ["Pd", "2h", 0.5, 0.5, 0.3385], ["Pd", "4i", 0, 0.5, 0.1784], ["Bi", "1a", 0, 0, 0]], "relaxed_in": "r²SCAN", "starting_structure": "a calculated one from the Alexandria database"}, "values": {"magnetic_order": "ferromagnetic", "kind_of_order_is_decided_in_this_method": false, "net_moment_μB_per_formula_unit": 9.84, "magnetisation_T": 0.61, "site_moments_μB": {"Mn": 4.19, "Pd1": 0.04, "Pd2": 0.23, "Pd3": 0.22, "Pd4": 0.12}, "spin_polarisation_at_fermi_level_percent": -20, "with_spin_orbit": {"sizes_of_spin_moments_μB": {"Mn": 4.19, "Pd": {"from": 0.04, "to": 0.24}}, "net_spin_moment_μB_per_formula_unit": 9.87}, "without_it_on_the_same_k_points": {"sizes_of_spin_moments_μB": {"Mn": 4.19, "Pd": {"from": 0.03, "to": 0.25}}, "net_spin_moment_μB_per_formula_unit": 9.88}, "list_of_orders": [{"order": "parallel spins", "energy_meV_per_magnetic_atom": 0}, {"order": "spins opposed in none of the Mn–Mn pairs at 3.75 Å, none at 3.98 Å and all at 8.09 Å", "energy_meV_per_magnetic_atom": 6.0}, {"order": "spins opposed in none of the Mn–Mn pairs at 3.75 Å, 1/4 at 3.98 Å and none at 8.09 Å", "energy_meV_per_magnetic_atom": 26}, {"order": "spins opposed in all of the Mn–Mn pairs at 3.75 Å, none at 3.98 Å and none at 8.09 Å", "energy_meV_per_magnetic_atom": 28}]}, "ground_state": {"method": "r²SCAN", "program": "dft", "energy_above_hull_meV_per_atom": 6}, "notes_on_the_results": {"notes": ["By their coarse meshes of k-points, the list's energies can be several meV off.", "The polarisation is averaged over about 0.1 eV, and is negative since it favours the minority spin.", "The magnetic order is undecided, since the lowest states are too close to rank with confidence. One of them has opposed spins and no net moment, and the values are for another.", "This is the lowest state found from 13 collinear starts. The list's distances and energies, per Mn, are from rougher runs with fewer k-points, on the structure relaxed from parallel spins. With the full k-points, and relaxed only where that promised a gain, the best other state lies 2.4 meV per Mn higher. The list leaves out further states, from +33 up."]}}